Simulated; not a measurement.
{"film": "Cu", "face": "Cu(111)", "precursor": "Cu(P(CH3)3)Cp", "co_reactants": ["HI", "H2"], "abbreviations": {"CpH": "cyclopentadiene, C5H6", "Cp": "cyclopentadienyl, C5H5"}, "about": "A calculated cycle of thermal atomic layer deposition (ALD), in growth on one face of the film itself, so it says nothing of nucleation on another material. Its values are calculated, and use a measurement only where they say so. The precursor and the process may never have been tried, and volatility wasn't calculated. * marks an adsorbed species, (g) a gas and (s) a solid. Formulas show which atoms are joined, and no multiple bonds.", "caveat": "In rev-vdW-DF2's tests of this slab with Cl, CO and an adatom, a finer k-mesh than the energies' moved an energy of adsorption by up to 0.02 eV (1.4%), a wider cell (where the site was the same) by 0.03 eV (2.2%), and more held layers by 0.04 eV (3.0%), where the percentages are of those energies' mean size.", "series": ["Thermal ALD on Cu(111) with HI and then H2, in which the metal's precursor changes", "Thermal ALD on Cu(111) from Cu(P(CH3)3)Cp, in which the co-reactant changes", "Thermal ALD from Cu(P(CH3)3)Cp and HI and then H2, in which the film or its face changes"], "conditions": "Cu(P(CH3)3)Cp at 10 Pa for 2 s, then HI at 100 Pa for 10 s, then H2 at 100 Pa for 10 s, each followed by 5 s in vacuum.", "method": {"slab": "The slab was cut from the crystal at rev-vdW-DF2's lattice (a = 3.608 Å), and is 6.2 Å thick, with its lowest 50% of atoms held.", "dft": "Plane-wave PAW DFT in our DFT code. Each adsorbed fragment and each step was calculated alone on a slab about 11 to 14 Å wide. Learned potentials proposed poses and paths, and rev-vdW-DF2 gave the structures and the adsorbates' harmonic vibrations. r²SCAN+rVV10, optB88-vdW and RPBE are single points on those. optB88-vdW is close kin to rev-vdW-DF2, so their agreement shows little. RPBE has no dispersion, and can leave a molecule unbound on those structures, which acts as a false barrier to its landing, so its kinetics means little for bulky precursors.", "network": "The steps were listed by rule: the loss of each ligand, the scissions of small fragments, chosen transfers of H and of ligands, and the ways to volatile products. A step outside that list may be faster. A metal complex or silane that any of our cycles doses is taken only in the pose in which it lands, even where a step makes it on the face. Some have a form that is lower by 0.2 to about 2 eV, so such a step can be far too slow. A larger ligand breaks down only by the one or two routes that a rough search with the learned potential PET-MAD found easiest, and takes H in one order. That choice matters: for one Ru precursor, adding other cycles' carbon fragments cut the growth 7 to 600 times, and the precursor's own deposition thousands of times.", "rates": "Harmonic transition-state theory, on the adsorbates' own modes less a saddle's lowest, with those under 50 cm⁻¹ raised to that, and ideal gases with their full entropy. There's no tunnelling, and equivalent paths count once. Diffusion and a molecule's landing in its adsorbed state are assumed to have no barrier. An atom joins or leaves a solid, with no barrier, as a bare adatom. On a flat face a lone one usually lies well above the solid, so the last ligand may leave more easily at a real step or island. A metal atom can also do so with one of the face's O, as at a kink, and in a further run with one halogen. Either can give etching, which may or may not be real. Where DFT's layers of a compound film's own elements, or of Al or Zn, gather into islands, atoms also pass straight between those and the solids, which can speed etching as well as growth, though a step's values are a lone adatom's. Other atoms first have to leave theirs.", "simulation": "Our own mean-field rate equations, with 15 sites a nm² and nothing fitted to measurements, ran from the clean face for up to 100 cycles. Residues can go on building up for thousands, so even a growth that isn't marked as still changing may later fall, or stop. By-products never return, one with a metal, Si or B but no C or H leaves no faster than its vapour pressure in that functional allows (where it isn't also a reactant, and the calculated solids and 100 Pa of O2 can make it up; RPBE's is often many powers of ten above the others', and can give false etching), and the face keeps its structure. In a cycle, residues stay on top and block the face, and a solid that their chemical potentials favour is only noted. The precursor was also run by itself, on the steps that all its cycles on this face share, and once more with its metal's carbides, nitrides, oxides and phosphides free to grow and one atomic layer of the film within reach. Any carbon of its own can also become graphite, with no barrier, in a third such run, and in no other. In those three its own O, and its N except on a nitride, are crowded as its other fragments are. No other solid has a surface of its own, so the model can miss the growth of an oxide that ends a real window. The cycles ended sooner only where they repeated exactly, or were very slow to integrate. Any others are marked as still changing if their deposit varied by over 5% plus 0.005 atoms a nm² in the last 30, unless they swing. A swing's mean can depend on the time steps. Bare foreign adatoms that are under 1e-20 a site name no solid, unless the face also holds islands of them, or bare carbon chains.", "crowding": "A fragment's binding weakens as in DFT's layers of it, or of one with the same two or more atoms other than H, and steeply beyond the densest, which a small cell can make too sharp for a large ligand. Any other, and NH3, is raised by the layer's spreading pressure times its van der Waals footprint, and if it's volatile by at most its binding. Any attraction in DFT's layers is left out, unless single atoms gather into islands. A gas with a calculated vapour pressure counts as volatile above 1e-4 Pa, a sharp switch that can itself start or stop the growth. Only this cycle's own layers lend their curves, so another cycle on this face may crowd the same fragment differently. A molecule that may lie on top of the layer takes almost no room, so one that evaporates slowly can pile up past a layer. A metal complex's saddle is raised as its reactants are, and any other by the mean of its two sides. There are no hydrogen bonds between unlike species, so NH3 and H2O are hindered too much. In 5678 of our rev-vdW-DF2 calculations of a fragment or a saddle in a layer of another, made after this rule was chosen, the mean rise was 0.52 eV, and 0.80 eV by this rule, whose mean error was 0.50 eV (77% of the rises' mean size). 40% of those layers were of O, CO, Cl or F, and 75% on pure metals. A full layer can jam, since a step's products need their whole size in it, which can give a false lack of growth. Growth can be very sensitive to those sizes: making one residue 7% smaller cut one cycle's a hundredfold, and giving fragments that differ only in H their own sizes, in place of one, moved some onsets by over 200 K, in several functionals alike. The model also assumes that H crowds only H, that bare metal atoms crowd only each other, that a co-reactant's own O, N, halogen, Si, B, Al or Zn species crowd only each other (but for O beside a halide or oxide precursor), and that all the rest crowd each other. In DFT's layers those groups do crowd each other. The assumption stands in for a real layer's defects and for reactions on top of it, so the groups' amounts can add up to more than a real face holds. One further run has a single group. Where a layer was calculated in two cells, and its lone fragment binds more strongly in the wider one than in the narrower, that gain is left out, as is any smaller repulsion."}, "checks_against_measurements": ["This model missed our pass mark against published processes (70% of each outcome right, and temperatures within 50 K, better than guessing their median and 75% in order). So did an earlier version, whose cases guided its changes. It ran at its own doses, on flat faces, and is fitted to no case, but wasn't built blind to any. Growth counted, self-limited or not, at any temperature that the paper tried, unless one foreign solid stayed favoured. The figures are rev-vdW-DF2's. Its new cases are too few for a pass. Of 6 processes that grew the metal, it grew it in 3, but all of those are just old cases with one more dose. In 6 that grew an oxide or a nitride, it grew no metal, but nothing else either. For 7 precursors, its temperatures of decomposition were a mean 219 K from the published ones (42% of the absolute temperature; +162 K with its sign), or 120 K (23%; +40 K) if their carbon can become graphite, against 85 K for guessing their median. Many of the published ones are only upper bounds, and one is disputed. On the old cases, which are no test of the changes, it grew the metal in 19 of the 24 that did (RPBE in 4, and rev-vdW-DF2 in 2 if every adsorbate crowds every other), and wrongly in 3 of the 11 that didn't. It was off by 78 K (16%; +58 K) in 18 lowest reported temperatures of growth, against 47 K for guessing, and by 267 K (50%; +255 K) in 8 of decomposition, or 126 K (24%; +37 K) with graphite, against 86 K. Temperatures outside 50 to 650 °C count as those ends, and without graphite 9 of the 15 precursors didn't decompose below 650 °C. Most of the processes that grew the metal burn the ligands of Ru, Rh or Ir, and none confirms the model's growth from a chloride, or of a silicide or an aluminide.", "The model also missed our pass mark on published processes for Co, Cu, Ni, Pt, W and four nitrides, with no silicide or aluminide among them. They were listed beforehand, but the model was then changed after runs on closely related cycles, and a few weren't calculated. In rev-vdW-DF2 it grew the metal in 13 of 15 that did (7 if every adsorbate crowds every other, and 4 in RPBE), though two of those were only a Cu precursor's own decomposition. The count stayed at 13 until more of nitrogen's steps were added, which made it 14, but that came after these results had been seen, so the gain is no test. It grew the metal in just 2 of 12 more that had been set aside as poorer tests. It grew a conducting nitride in 2 of 10 that did, and only from 450 °C. Of 28 that gave an oxide, another nitride or nothing, it wrongly grew the conductor in 11 (4 with that crowding), and nothing in 14. With O₂ or O₃ as the only co-reactant, all 12 processes of Co, Cu, Ni and W really gave oxides, but it gave the metal in 7. It was off by a mean 122 K (23% of the absolute temperature; +89 K with its sign) in 11 lowest reported temperatures of growth, most of all on the nitrides, against 79 K for guessing their median. In 11 temperatures of decomposition, many only bounds and none on Cu or Ni, it was off by 264 K (51%; +264 K), or 135 K (26%; +84 K) with graphite, against 66 K. Those figures count as 650 °C the 2 that didn't grow below that, and the 7 that didn't decompose (1 with graphite).", "Against the tabulated enthalpies of 26 whole reactions of 12 precursors (halides, carbonyls and RuO₄), for each molecule of precursor, the mean absolute error was 1.57 eV (47% of the mean size) in rev-vdW-DF2, 1.59 (47%) in r²SCAN+rVV10, 1.94 (57%) in optB88-vdW and 1.76 (52%) in RPBE. Every one was too far uphill in every method, so the methods' spread doesn't show this error. VASP repeated three of them in all but RPBE, and was a further 0.05 to 0.36 eV uphill (2% to 13% of the error). In rev-vdW-DF2, 93 differences between them of over 0.3 eV (5.1 on average) were 15% off, and 95% had the right sign. So rev-vdW-DF2 missed our pass mark (0.5 eV and 15%). For 3 that burn two precursors' ligands, the mean absolute error was 5.53 eV (8.9% of the mean size) in rev-vdW-DF2, 4.46 (7.1%) in r²SCAN+rVV10, 5.67 (9.1%) in optB88-vdW and 4.88 (7.8%) in RPBE. So rev-vdW-DF2 missed our pass mark (the same).", "Against 15 barriers of small molecules on Ru, Rh, Ir and NiAl, derived from measurements (three are those of functionals that match molecular beams, one of them RPBE), the mean absolute error was 0.41 eV (46% of the mean size) in rev-vdW-DF2, 0.50 (55%) in r²SCAN+rVV10, 0.35 (39%) in optB88-vdW and 0.16 (18%) in RPBE. On average rev-vdW-DF2 put the 7 from the gas 0.56 eV (77%) too low, the 5 splittings on the surface 0.29 eV (31%) too low and the 3 recombinations 0.28 eV (22%) too high. In rev-vdW-DF2, 29 differences between them of over 0.2 eV (0.87 on average) were 58% off, and 86% had the right sign. So rev-vdW-DF2 missed our pass mark (0.2 eV and 25%, with differences under 50% off and 85% right in sign). RPBE met it. Trends between faces are barely tested. No measured case had a halogen, a precursor or a large ligand, or was on Mo or a silicide.", "Against 9 binding energies of H, O and small molecules on Ru, Rh and Ir, derived from measurements, the mean absolute error was 0.33 eV (29% of the mean size) in rev-vdW-DF2, 0.49 (43%) in r²SCAN+rVV10, 0.33 (29%) in optB88-vdW and 0.29 (25%) in RPBE. In rev-vdW-DF2, all of them were too strong. RPBE's error is mostly that of NH₃ and two alkanes, which it binds too weakly or not at all. In rev-vdW-DF2, 7 differences between them of over 0.2 eV (0.61 on average) were 25% off, and 100% had the right sign. So rev-vdW-DF2 missed our pass mark (0.2 eV and 25%, with differences under 50% off and 85% right in sign). Trends between faces are barely tested. No measured case had a halogen, a precursor or a large ligand, or was on Mo or a compound."], "this_network": {"fragments": 54, "steps": {"with a saddle": 63, "with no saddle on their lowest proposed path": 1, "with an estimated top": 4, "dropped, since a fragment of theirs falls apart by itself": 1}, "layers": 11}, "how_steps_are_given": "Each functional's list is the reaction energy and the barrier (electronic, in eV), and log10 of the rate constant per second at 200, 300 and 400 °C. All are for the bare face, and count from reactants that lie apart, so crowding changes them. A rate is the constant times each reactant's coverage, and a landing's is for one site at its dose's pressure. The bonds and the prefactor are rev-vdW-DF2's, and the prefactor goes with the electronic barrier at 300 °C. The lists of fastest steps rank only scissions, chosen transfers and desorption, and not additions or most other reverse steps, which may be faster.", "cycle": {"simulation": "rev-vdW-DF2's at 225 °C", "outcome": "self-limited growth", "its last cycle's balance for each Cu atom, to two figures, without traces but with side reactions, which an endless supply of gas can make huge": "Cu(P(CH3)3)Cp(g) + 21 HI(g) → Cu(s) + CpH(g) + P(CH3)3(g) + 10 H2(g) + 11 I2(g)", "doubt": "For its gases to leave at 225 °C, the model's crowding has to weaken their binding: I2's by at least 1.8 eV. On a real face they may stay, or react in another way.", "route": "One closed route along that cycle's net flows, for one unit of Cu. Others run beside it, so its net reaction needn't be the balance. On balance this route takes up no HI.", "net": {"reaction": "Cu(P(CH3)3)Cp(g) + 1/2 H2(g) → Cu(s) + CpH(g) + P(CH3)3(g)", "agreement": "The functionals agree on the sign at 300 °C, where they differ by up to 0.07 eV, or 10% of its mean size.", "by_other_methods": {"about": "Enthalpy at 298 K, partly from measurement. The gases and the solid's free atoms are in each method, in Gaussians, with rev-vdW-DF2's vibrations. The atoms condense by their elements' measured enthalpies of sublimation (CRC Handbook, 2000), and a compound forms from its elements in rev-vdW-DF2. It has no spin–orbit coupling, whose lowering of a heavy atom would put deposition further downhill. No rate or simulation uses it. Against the tabulated enthalpies of 12 reductions of gaseous halides and oxides by H₂, the mean absolute error was 0.46 eV (20% of the mean size) in ωB97M-V, 0.55 (23%) in ωB97M(2) and 0.35 (15%) in CCSD(T). So ωB97M-V missed our pass mark (0.5 eV and 15%). On the 26 reactions by which the slabs' methods were checked, the mean absolute error was 0.72 eV (21% of the mean size) in ωB97M-V, 0.85 (25%) in ωB97M(2) and 0.32 (9.4%) in CCSD(T). On the 3 that burn ligands, the mean absolute error was 1.68 eV (2.7% of the mean size) in ωB97M-V, 1.68 (2.7%) in ωB97M(2) and 0.32 (2.1%) in CCSD(T) (on the 1 that gave a value). No scored case had Rh or Ir.", "enthalpy_at_25_°C_eV": {"CCSD(T)": 0.26, "ωB97M-V": -0.25, "ωB97M(2)": 0.28}}}, "doses": [{"dose": "Cu(P(CH3)3)Cp", "sum": "Cu(P(CH3)3)Cp(g) → Cu(s) + P(CH3)3(g) + (Cp)*", "steps": [{"step": "Cu(P(CH3)3)Cp(g) → Cu(P(CH3)3)(Cp)*", "rev-vdW-DF2": [-1.71, 0.0, 3.8, 3.7, 3.7], "r²SCAN+rVV10": [-2.17, 0.0, 3.8, 3.7, 3.7], "optB88-vdW": [-1.86, 0.0, 3.8, 3.7, 3.7], "RPBE": [0.12, 0.12, -2.1, -1.7, -1.4]}, {"step": "Cu(P(CH3)3)(Cp)* → Cu(P(CH3)3)* + (Cp)*", "note": "Its lowest proposed path had no saddle. Any further barrier is the height of a pose on that path over the lowest one.", "rev-vdW-DF2": [-0.26, 0.03, 11.6, 11.7, 11.7], "r²SCAN+rVV10": [-0.29, 0.0, 12.2, 12.2, 12.1], "optB88-vdW": [-0.21, 0.09, 11.0, 11.2, 11.3], "RPBE": [-0.36, 0.08, 11.2, 11.3, 11.4], "log10_prefactor": 12.0}, {"step": "Cu(P(CH3)3)* → Cu* + P(CH3)3*", "rev-vdW-DF2": [0.17, 0.7, 5.1, 6.4, 7.3], "r²SCAN+rVV10": [0.14, 0.63, 5.8, 6.9, 7.7], "optB88-vdW": [0.17, 0.71, 5.0, 6.3, 7.2], "RPBE": [0.54, 1.05, 1.4, 3.3, 4.6], "bonds_at_the_saddle": "Cu–P 2.43 Å", "log10_prefactor": 12.5}, {"step": "P(CH3)3* → P(CH3)3(g)", "rev-vdW-DF2": [1.46, 1.46, 1.7, 4.2, 6.0], "r²SCAN+rVV10": [1.77, 1.77, -1.5, 1.5, 3.7], "optB88-vdW": [1.51, 1.51, 1.2, 3.8, 5.6], "RPBE": [0.48, 0.48, 12.2, 12.8, 13.1], "log10_prefactor": 17.1}, {"step": "Cu* → Cu(s)"}]}, {"dose": "HI", "sum": "(Cp)* + HI(g) → CpH(g) + I*", "steps": [{"step": "HI(g) → HI*", "rev-vdW-DF2": [-0.33, 0.0, 4.9, 4.8, 4.8], "r²SCAN+rVV10": [-0.46, 0.0, 4.9, 4.8, 4.8], "optB88-vdW": [-0.36, 0.0, 4.9, 4.8, 4.8], "RPBE": [0.16, 0.16, 1.7, 2.2, 2.6]}, {"step": "HI* → H* + I*", "note": "Its top isn't a converged saddle, but is held where a learned potential's was.", "rev-vdW-DF2": [-1.59, 0.01, 12.3, 12.3, 12.3], "r²SCAN+rVV10": [-1.93, 0.01, 12.3, 12.3, 12.3], "optB88-vdW": [-1.54, 0.01, 12.3, 12.3, 12.4], "RPBE": [-1.44, 0.0, 12.4, 12.4, 12.4], "log10_prefactor": 12.4}, {"step": "(Cp)* + H* → CpH*", "rev-vdW-DF2": [0.39, 1.02, 2.5, 4.4, 5.7], "r²SCAN+rVV10": [0.57, 1.14, 1.2, 3.3, 4.8], "optB88-vdW": [0.33, 1.05, 2.2, 4.1, 5.5], "RPBE": [0.25, 1.02, 2.5, 4.4, 5.7], "bonds_at_the_saddle": "C–H 1.50 Å", "log10_prefactor": 13.3}, {"step": "CpH* → CpH(g)", "rev-vdW-DF2": [0.61, 0.61, 10.7, 11.7, 12.4], "r²SCAN+rVV10": [0.98, 0.98, 6.8, 8.4, 9.6], "optB88-vdW": [0.6, 0.6, 10.9, 11.8, 12.5], "RPBE": [-0.63, 0.0, 13.0, 13.1, 13.1], "log10_prefactor": 17.1}]}, {"dose": "H2", "sum": "1/2 H2(g) + I* → HI(g)", "steps": [{"step": "H2(g) → H2*", "times": "1/2", "rev-vdW-DF2": [-0.04, 0.0, 5.8, 5.7, 5.7], "r²SCAN+rVV10": [-0.05, 0.0, 5.8, 5.7, 5.7], "optB88-vdW": [-0.05, 0.0, 5.8, 5.7, 5.7], "RPBE": [0.02, 0.02, 5.8, 5.7, 5.7]}, {"step": "H2* → 2 H*", "times": "1/2", "rev-vdW-DF2": [-0.37, 0.55, 4.8, 5.6, 6.2], "r²SCAN+rVV10": [-0.67, 0.33, 7.1, 7.5, 7.7], "optB88-vdW": [-0.27, 0.67, 3.5, 4.6, 5.3], "RPBE": [-0.19, 0.75, 2.7, 3.9, 4.7], "bonds_at_the_saddle": "H–H 1.00 Å", "log10_prefactor": 10.4}, {"step": "H* + I* → HI*", "note": "Its top isn't a converged saddle, but is held where a learned potential's was.", "rev-vdW-DF2": [1.59, 1.6, -3.2, -0.1, 2.0], "r²SCAN+rVV10": [1.93, 1.94, -6.8, -3.1, -0.6], "optB88-vdW": [1.54, 1.55, -2.6, 0.4, 2.4], "RPBE": [1.44, 1.44, -1.4, 1.3, 3.2], "log10_prefactor": 13.9}, {"step": "HI* → HI(g)", "rev-vdW-DF2": [0.33, 0.33, 10.9, 11.3, 11.6], "r²SCAN+rVV10": [0.46, 0.46, 9.6, 10.3, 10.7], "optB88-vdW": [0.36, 0.36, 10.6, 11.1, 11.4], "RPBE": [-0.16, 0.0, 13.0, 13.1, 13.1], "log10_prefactor": 14.3}]}]}, "competing_reactions": {"fastest_steps_of_each_reactant_and_ligand": {"Cu(P(CH3)3)(Cp)*": [{"step": "Cu(P(CH3)3)(Cp)* → Cu(P(CH3)3)* + (Cp)*", "values": "as above"}, {"step": "Cu(P(CH3)3)(Cp)* → Cu(Cp)* + P(CH3)3*", "rev-vdW-DF2": [-0.28, 0.41, 7.3, 8.1, 8.7], "r²SCAN+rVV10": [-0.3, 0.43, 7.0, 7.9, 8.4], "optB88-vdW": [-0.25, 0.4, 7.4, 8.2, 8.7], "RPBE": [-0.58, 0.52, 6.2, 7.1, 7.8], "bonds_at_the_saddle": "Cu–P 2.50 Å", "log10_prefactor": 11.7}, {"step": "Cu(P(CH3)3)(Cp)* + H* → Cu(P(CH3)3)* + CpH*", "note": "Its top isn't a converged saddle, but is held where a learned potential's was.", "rev-vdW-DF2": [0.13, 0.69, 6.2, 7.5, 8.4], "r²SCAN+rVV10": [0.29, 0.81, 4.9, 6.4, 7.5], "optB88-vdW": [0.13, 0.73, 5.8, 7.2, 8.1], "RPBE": [-0.1, 0.68, 6.4, 7.6, 8.5], "log10_prefactor": 13.6}, {"step": "Cu(P(CH3)3)(Cp)* → Cu(P(CH3)3)Cp(g)", "rev-vdW-DF2": [1.71, 1.71, -0.7, 2.4, 4.6], "r²SCAN+rVV10": [2.17, 2.17, -5.5, -1.6, 1.2], "optB88-vdW": [1.86, 1.86, -2.2, 1.1, 3.5], "RPBE": [-0.12, 0.0, 13.0, 13.1, 13.1], "log10_prefactor": 17.5}], "HI*": [{"step": "HI* → H* + I*", "values": "as above"}, {"step": "HI* → HI(g)", "values": "as above"}], "H2*": [{"step": "H2* → H2(g)", "rev-vdW-DF2": [0.04, 0.04, 11.2, 11.1, 11.0], "r²SCAN+rVV10": [0.05, 0.05, 11.1, 11.1, 11.0], "optB88-vdW": [0.05, 0.05, 11.1, 11.0, 11.0], "RPBE": [-0.02, 0.0, 11.9, 11.6, 11.5], "log10_prefactor": 11.4}, {"step": "H2* → 2 H*", "values": "as above"}], "P(CH3)3*": [{"step": "P(CH3)3* → P(CH3)3(g)", "values": "as above"}, {"step": "P(CH3)3* → P(CH3)2* + CH3*", "rev-vdW-DF2": [0.85, 1.66, -4.4, -1.4, 0.7], "r²SCAN+rVV10": [0.63, 1.66, -4.4, -1.4, 0.8], "optB88-vdW": [0.95, 1.71, -4.9, -1.8, 0.4], "RPBE": [1.01, 1.84, -6.2, -2.9, -0.5], "bonds_at_the_saddle": "C–P 2.58 Å", "log10_prefactor": 13.3}], "(Cp)*": [{"step": "(Cp)* → cyclo[CCHCHCHCH]* + H*", "rev-vdW-DF2": [1.16, 1.86, -5.2, -2.1, 0.2], "r²SCAN+rVV10": [1.08, 1.89, -5.5, -2.3, 0.0], "optB88-vdW": [1.2, 1.93, -5.9, -2.6, -0.3], "RPBE": [1.2, 1.89, -5.5, -2.3, 0.0], "bonds_at_the_saddle": "C–H 1.81 Å", "log10_prefactor": 14.3}, {"step": "(Cp)* → CHCHCHCHCH*", "rev-vdW-DF2": [1.5, 1.93, -7.5, -4.0, -1.6], "r²SCAN+rVV10": [1.31, 1.86, -6.7, -3.4, -1.1], "optB88-vdW": [1.56, 2.01, -8.3, -4.7, -2.2], "RPBE": [1.61, 2.07, -9.0, -5.3, -2.7], "bonds_at_the_saddle": "C–C 2.40 Å", "log10_prefactor": 12.9}]}, "the_precursor_alone": {"about": "One dose and purge of the precursor on the clean face at 400 °C, in rev-vdW-DF2's simulation.", "gases_given_off_less_taken_up_per_nm2": {"Cu(P(CH3)3)Cp(g)": -4.4, "P(CH3)3(g)": 4.4, "CpH(g)": 1.5, "C2H2(g)": 0.018}, "left_on_each_nm2": {"(Cp)*": 1.7, "cyclo[CCHCHCHCH]*": 0.53, "Cu(cyclo[CCHCHCHCH])*": 0.43, "CHCCHCHC*": 0.19, "C2*": 0.088}, "one_of_its_routes": "Cu(P(CH3)3)Cp(g) → Cu(s) + P(CH3)3(g) + (Cp)*", "steps": [{"step": "Cu(P(CH3)3)Cp(g) → Cu(P(CH3)3)(Cp)*", "values": "as above"}, {"step": "Cu(P(CH3)3)(Cp)* → Cu(P(CH3)3)* + (Cp)*", "values": "as above"}, {"step": "Cu(P(CH3)3)* → Cu* + P(CH3)3*", "values": "as above"}, {"step": "P(CH3)3* → P(CH3)3(g)", "values": "as above"}, {"step": "Cu* → Cu(s)", "values": "as above"}]}, "by_thermodynamics": {"about": "Each reactant's most favourable overall reaction by itself or with the film, whatever its rate, among the calculated solids and this network's gases, by rev-vdW-DF2's free energy at 300 °C.", "Cu(P(CH3)3)Cp": {"reaction": "2 Cu(s) + Cu(P(CH3)3)Cp(g) → Cu3P(s) + 9/2 C(s) + 7/2 CH4(g)", "agreement": "The functionals agree on the sign at 300 °C, where they differ by up to 0.92 eV, or 18% of its mean size."}, "HI": {"reaction": "Cu(s) + HI(g) → CuI(s) + 1/2 H2(g)", "agreement": "The functionals disagree on the sign at 300 °C, where they differ by up to 0.51 eV, or 210% of its mean size."}, "H2": "none"}, "decomposition_in_the_gas": {"method": "Single points in Gaussian bases in our DFT code, on PBE0-D3(BJ) structures, for the single steps that a search with the learned potential OrbMol-v2 found likeliest. Saddles have transition-state theory's rates, and bonds that break without one a ceiling, from rejoining at every collision. The rates are for 10 Pa of the vapour in 100 Pa of N2, and are forward ones alone, so less is lost where the products rejoin. Surfaces, chains and routes of several steps aren't counted, and can be far faster. Against 5 measured rates of silanes' and aluminium alkyls' eliminations at high pressure, the rates were off by a mean factor of 18.1 in ωB97M-V, 19.8 in PBE0-D3(BJ) and 86.0 in r²SCAN-D4. As free-energy barriers, in ωB97M-V, 8 differences between them of over 0.2 eV (0.68 on average) were 29% off, and 100% had the right sign. So ωB97M-V missed our pass mark (tenfold, with differences under 50% off and 85% right in sign). No transition metal's rate was checked, nor the slowing at low pressure. These rates aren't in the simulation.", "Cu(P(CH3)3)Cp": {"fastest_at_400_°C": "Cu(P(CH3)3)Cp → CuCp + P(CH3)3", "doubts": ["Some of these results are doubtful; see the notes after them."], "log10 of a ceiling on the calculated channels' forward rate per second at 200, 300 and 400 °C": {"ωB97M-V": [-5.2, -1.2, 1.6], "PBE0-D3(BJ)": [-7.0, -2.7, 0.3], "r²SCAN-D4": [-10.7, -5.7, -2.3], "ωB97M(2)": [-9.4, -4.7, -1.4], "CCSD(T)": [-8.1, -3.6, -0.4]}, "notes_on_the_results": {"doubts": ["ωB97M-V's energy of Cu(P(CH3)3)Cp → CuCp + P(CH3)3 is 26 kJ/mol below CCSD(T)'s 240 (both electronic), so the main value is unsure."]}}, "HI": {"fastest_at_400_°C": "HI → H + I", "log10 of a ceiling on the calculated channels' forward rate per second at 200, 300 and 400 °C": {"ωB97M-V": [-24.1, -18.8, -15.0], "PBE0-D3(BJ)": [-24.3, -18.9, -15.1], "r²SCAN-D4": [-24.6, -19.2, -15.3], "ωB97M(2)": [-24.9, -19.4, -15.6], "CCSD(T)": [-25.1, -19.6, -15.7]}}, "H2": {"fastest_at_400_°C": "H2 → 2 H", "log10 of a ceiling on the calculated channels' forward rate per second at 200, 300 and 400 °C": {"ωB97M-V": [-39.8, -31.6, -25.8], "PBE0-D3(BJ)": [-38.0, -30.1, -24.5], "r²SCAN-D4": [-39.4, -31.3, -25.6], "ωB97M(2)": [-39.8, -31.6, -25.8], "CCSD(T)": [-40.2, -31.9, -26.1]}}}}, "simulated_growth": {"about": "Simulated every 25 °C. Growth is the metal's atoms a nm² in the last cycle, and counts from 0.15. It's unlimited, as in chemical vapour deposition, if it's over 30 or if a dose of the precursor by itself still deposits over a quarter as much after 200 to 1,900 s of it, on the shared steps, which lack any traps or routes that this cycle's add. That deposit may then still be changing, by tenfold or more. What one reactant deposits otherwise is named at about that share, and etching is a net loss of the metal. Such rates assume an endless supply of gas. Self-limited growth needn't be saturated, since the cycle may clear the residues that stop a reactant by itself. A window is where growth is self-limited, the metal's share of the deposit is within 9 at.% of the film's, the precursor doesn't go on depositing with its residues, and no foreign solid is named. One is named only if it's favoured at the end of every dose (in unlimited growth, of the precursor's), among the elements and the incomplete set of compounds, nearly all binary, that were calculated. The face also has to hold over one atom a nm² of each of its foreign elements, even if only in whole ligands, so a solid may be favoured within a window too. Of several, the one that gains most for each of its atoms is named, though another may be more stable. All four functionals put every checked deposition from a halide, a carbonyl or RuO4 too far uphill, by about half of its enthalpy's mean size, so a lack of growth, or etching, may be false even where they agree.", "doubt": "As the precursor lands, a ligand already lets go of much of its hold on the metal, so its binding includes that, and its first barriers aren't those of the whole molecule. Whether a search finds such a form is partly chance, and can make similar precursors' binding differ by over 2 eV. The precursor's carbon has no sink in the model's main runs, so any that stays shuts the face, and limits the growth by assumption. A lack of deposition by the precursor alone, or a window's upper end, is therefore no sign that it's stable. In the other limit, if its carbon can also become graphite with no barrier, which may be too easy, the precursor alone first goes on depositing at 400 °C in rev-vdW-DF2. Only bare C atoms and chains become graphite, so any other fragments can jam the face, and delay that by over 100 K. Up to 400 °C the film is etched as CuI in only some functionals (250 to 400 °C in RPBE), so that may be their error. At 250 °C that gas's vapour pressure is about 1e-9 Pa in rev-vdW-DF2, 1e-13 Pa in r²SCAN+rVV10, 1e-9 Pa in optB88-vdW and 1e-1 Pa in RPBE.", "rev-vdW-DF2": {"outcomes": {"50 to 475 °C": "self-limited growth", "500 to 650 °C": "etching"}, "°C": [100, 150, 200, 250, 300, 350, 400], "Cu in a cycle": [0.53, 2.3, 3.2, 3.2, 3.2, 3.5, 4.3], "Cu from the precursor alone, with no sink for its carbon": [0, 0, 0, 0, 0.016, 0.029, 0.028], "Cu from the precursor alone, if its residues can form solids, and its carbon graphite, with no barrier": [0, 0, 0, 0, 0.016, 0.028, 0.22], "C left in broken ligands by its first dose": [0, 0, 0, 0.043, 0.81, 3.0, 6.0]}, "r²SCAN+rVV10": {"outcomes": {"50 to 75 °C": "self-limited growth, with solid CuI favoured", "100 to 650 °C": "self-limited growth"}, "°C": [100, 150, 200, 250, 300, 350, 400], "Cu in a cycle": [0.81, 2.2, 2.6, 3.3, 3.3, 3.7, 4.8], "Cu from the precursor alone, with no sink for its carbon": [0, 0, 0, 0, 0.015, 0.024, 0.027], "Cu from the precursor alone, if its residues can form solids, and its carbon graphite, with no barrier": [0, 0, 0, 0, 0.016, 0.02, 0.65], "C left in broken ligands by its first dose": [0, 0, 0, 0.035, 0.71, 2.8, 5.6]}, "optB88-vdW": {"outcomes": {"50 °C": "no growth of Cu, with solid CuI favoured", "75 °C": "self-limited growth, with solid CuI favoured", "100 to 475 °C": "self-limited growth", "500 to 650 °C": "etching"}, "°C": [100, 150, 200, 250, 300, 350, 400], "Cu in a cycle": [0.49, 1.5, 3.3, 3.3, 3.4, 3.6, 4.1], "Cu from the precursor alone, with no sink for its carbon": [0, 0, 0, 0, 0.0084, 0.028, 0.026], "Cu from the precursor alone, if its residues can form solids, and its carbon graphite, with no barrier": [0, 0, 0, 0, 0.0084, 0.024, 0.15], "earlier_cycles_that_did_grow_where_the_last_doesn't,_if_ten_or_more": {"50 °C": 10}, "C left in broken ligands by its first dose": [0, 0, 0, 0.014, 0.3, 2.2, 5.8], "at_50_°C_where_the_cycles_give_no_growth": {"left_on_each_nm2": {"I*": 7.7, "(Cp)*": 3.2}, "most_limiting_step": "HI* → H* + I*, in the dose and purge of HI. Its barrier on the bare face is 0.01 eV. Made ten times faster both ways, it raises the growth a few cycles later from 0.11 to 0.34, the most of 6 tried that pile up no residue. Over the last 20 of 200 more cycles the mean growth is 0.34 with that haste, and 0.11 without."}}, "RPBE": {"outcomes": {"50 to 225 °C": "no growth of Cu", "250 to 650 °C": "etching"}, "°C": [100, 150, 200, 250, 300, 350, 400], "Cu in a cycle": [0, 0, -0.011, -0.29, -4.6, -44, -260], "Cu from the precursor alone, with no sink for its carbon": [0, 0, 0, 0, 0, 0, 0], "Cu from the precursor alone, if its residues can form solids, and its carbon graphite, with no barrier": [0, 0, 0, 0, 0, 0, 0], "C left in broken ligands by its first dose": [0, 0, 0, 0, 0, 0, 0], "at_225_°C_where_the_cycles_give_no_growth": {"left_on_each_nm2": {"I*": 4.5}}}, "rev-vdW-DF2, if every adsorbate crowds every other": {"50 to 325 °C": "no growth of Cu", "350 to 500 °C": "self-limited growth", "525 to 650 °C": "etching"}, "rev-vdW-DF2, if a metal atom can join or leave the film with one halogen, as at a kink": {"50 to 475 °C": "self-limited growth", "500 to 650 °C": "etching"}}, "one_simulated_cycle": {"about": "Cycle 21 of rev-vdW-DF2's simulation at 225 °C, on each nm². Only the largest amounts are given.", "doses": [{"dose": "Cu(P(CH3)3)Cp", "gases_given_off_less_taken_up": {"Cu(P(CH3)3)Cp(g)": -3.2, "P(CH3)3(g)": 3.2}, "left_after_its_purge": {"I*": 5.4, "(Cp)*": 3.2}}, {"dose": "HI", "gases_given_off_less_taken_up": {"HI(g)": -68, "I2(g)": 34, "H2(g)": 32, "CpH(g)": 3.2}, "left_after_its_purge": {"I*": 5.5}}, {"dose": "H2", "gases_given_off_less_taken_up": {"HI(g)": 0.094, "H2(g)": -0.047, "I2(g)": 0.0078}, "left_after_its_purge": {"I*": 5.4}}]}, "simulated_window_up_to_400_°C": {"rev-vdW-DF2": "50 to 400 °C", "r²SCAN+rVV10": "100 to 400 °C", "optB88-vdW": "100 to 400 °C", "RPBE": "none", "agreement": "The functionals disagree on whether there is one.", "rev-vdW-DF2, if every adsorbate crowds every other": "350 to 400 °C", "rev-vdW-DF2, if a metal atom can join or leave the film with one halogen, as at a kink": "50 to 400 °C", "what the precursor's own deposition leaves of each window if its carbon can also become graphite with no barrier": {"rev-vdW-DF2": "50 to 400 °C", "r²SCAN+rVV10": "100 to 400 °C", "optB88-vdW": "100 to 400 °C"}, "caveat": "Within rev-vdW-DF2's window, a long dose of the precursor by itself favours solid C. It might go on decomposing on that solid, which the model can't show, so a real window may end far lower.", "solids_within_a_cycle": "At 225 °C rev-vdW-DF2 favours solid C after Cu(P(CH3)3)Cp, by 1.22 eV an atom. The model keeps such atoms on top, for another dose to remove, so a real film may be less pure, or that solid.", "self-limited growth, without the window's other conditions": {"rev-vdW-DF2": "50 to 400 °C", "r²SCAN+rVV10": "50 to 400 °C", "optB88-vdW": "75 to 400 °C", "RPBE": "none"}}}